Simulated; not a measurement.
{"formula": "BaPtZn2Ge", "space_group": "I4mm", "property": "Bader charges", "method": {"name": "r²SCAN, with Bader's analysis of the density", "program": "our DFT code", "known_error": "In our tests on over 100 crystals, our DFT code's and VASP's mean charges of an element differed by 0.01 e in the median, and by about 0.3 e at most, in perchlorates, where our DFT code's match a calculation with all the electrons."}, "notes": ["A Bader charge is not an oxidation state: in a salt it's usually smaller, and in an alloy it also counts how the atoms share the space.", "Our own script averages the atoms' charges, and gives any maximum of the density on a bond between two like atoms of a non-metal or metalloid to those atoms.", "Electrons between the atoms, as in an electride, count as an atom's unless the density has a maximum there.", "The values leave out spin–orbit coupling."], "structure": {"cell": {"a": 4.476, "c": 10.562}, "sites": [["Ba", "2a", 0, 0, 0], ["Pt", "2a", 0, 0, 0.3783], ["Zn", "4b", 0, 0.5, 0.2501], ["Ge", "2a", 0, 0, 0.6191]], "relaxed_in": "r²SCAN", "starting_structure": "a calculated one from the Open Quantum Materials Database"}, "values": {"mean_charges_e": {"Ba": 1.29, "Pt": -1.19, "Zn": 0.24, "Ge": -0.59}, "mean_basin_volumes_Å3": {"Ba": 24.5, "Pt": 26.7, "Zn": 15.8, "Ge": 22.9}}, "ground_state": {"method": "r²SCAN", "program": "our DFT code", "energy_above_hull_meV_per_atom": 76, "magnetic_order": "none"}, "run_times": {"this_property": ["Our DFT code, r²SCAN single point with Bader charges (5 atoms, 864 k-points): 22 s on 4 vCPUs (AMD EPYC)."]}}